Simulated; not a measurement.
{"formula": "SrAl2Te4", "space_group": "Cccm", "property": "effective masses", "method": {"name": "r²SCAN+rVV10 without spin–orbit coupling or phonons, as the bare bands' conductivity masses, averaged over each edge's carriers at 300 K", "program": "The DFT code and BoltzTraP2 26.3.1", "known_error": "In our tests against HSE06 with spin–orbit coupling, r²SCAN's mean masses were 8% off for the electrons of 12 semiconductors and 13% off for the holes of nine, which were mostly too light."}, "notes": ["A carrier's mass is the harmonic mean over directions.", "The distance to the next band is the least at one k-point, among the states within 0.1 eV of the edge.", "Spin–orbit coupling on its heavy atoms can change the masses markedly.", "Spin–orbit coupling splits a degenerate valence top, and can make the holes' density-of-states mass lighter.", "Coordinates of k are in the reciprocal axes of the conventional cell.", "The remaining notes are on the crystal's structure and ground state.", "The gap in r²SCAN+rVV10 is typically 20 to 30% too narrow, by our tests.", "With spin–orbit coupling a gap in r²SCAN+rVV10 is usually too narrow, so it needn't be nearer the real one than the gap without."], "caution": "Some of these results are doubtful; see the notes after them.", "values": {"electron_mass_mₑ": 0.32, "electron_masses_by_direction_mₑ": {"along a": 0.29, "along c": 0.34, "along b": 0.35}, "electron_density_of_states_mass_mₑ": 0.32, "effective_density_of_conduction_states_at_300_K_per_cm3": 4.4e+18, "conduction_bottom_at": "zone-boundary point k = (0, 1, 0)", "distance_to_the_next_conduction_band_eV": 0.89, "hole_mass_mₑ": 0.64, "hole_masses_by_direction_mₑ": {"along b": 0.44, "along a": 0.83, "along c": 0.86}, "hole_density_of_states_mass_mₑ": 1.4, "effective_density_of_valence_states_at_300_K_per_cm3": 4.1e+19, "valence_top_at": "zone-boundary point k = (0, 0, 0.5)", "distance_to_the_next_valence_band_eV": 0.0}, "structure": {"cell": {"a": 6.726, "b": 11.732, "c": 11.765}, "sites": [["Sr", "4a", 0, 0, 0.25], ["Al", "8l", 0.001, 0.2571, 0], ["Te", "8k", 0.25, 0.25, 0.1723], ["Te", "8l", 0.2391, 0.9221, 0]], "relaxed_in": "r²SCAN+rVV10", "starting_structure": "a calculated one from the Alexandria database"}, "ground_state": {"method": "r²SCAN+rVV10", "program": "dft", "energy_above_hull_meV_per_atom": 0, "magnetic_order": "none"}, "notes_on_the_results": {"notes": ["Two bands meet at the valence top, to within 5 meV.", "With spin–orbit coupling the valence top is at Γ, so the holes' masses may differ from these."]}, "run_times": {"this_property": ["r²SCAN+rVV10 single point with band energies, 6 runs (14 atoms, 24 k-points): from 7 s (bands at 26 k-points) to 27 s (bands at 320 k-points) on 16 vCPUs (AMD EPYC), summing to 2.0 min.", "r²SCAN+rVV10 single point with band energies (14 atoms, 24 k-points, bands at 1 k-point): 11 s on 4 vCPUs (AMD EPYC).", "BoltzTraP2, band interpolation and Boltzmann transport (14 atoms, 5 bands, 641 irreducible k-points): 13 s on 4 vCPUs (AMD EPYC).", "Together these used 34 vCPU-minutes."]}}